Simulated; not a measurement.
{"formula": "Ge2SeS3", "space_group": "Cm", "property": "Pockels effect", "method": {"name": "r²SCAN perturbation theory for χ⁽²⁾, the Raman tensors and the Born charges, and r²SCAN+rVV10 finite displacements for the vibrations at Γ, in a clamped cell at 0 K and at low optical frequency", "program": "The DFT code, with our own scripts for combining those by Veithen, Gonze and Ghosez's formula", "known_error": "In our tests on ten bulk crystals with gaps over 1.5 eV in r²SCAN, a main entry was typically 16% from the measured one and 0.6 to 1.3 times it, but three or four times off against films of AlN and GaN, and other entries were rougher."}, "notes": ["r is in Voigt's notation, with x along a, y along b and z normal to both. Symmetry gives the entries that aren't listed, and all change sign in the inverted crystal.", "Each largest value is over all polarisations of the light and directions of the field. The field's sense, which isn't given, is the one that makes r positive, and its parts' signs follow that.", "A field E changes the refractive index n by −n³rE/2.", "The electrons' and the ions' parts are given for the six largest entries only.", "The remaining notes are on the crystal's structure and ground state.", "The gap in r²SCAN+rVV10 is typically 20 to 30% too narrow, by our tests."], "structure": {"cell": {"a": 10.684, "b": 5.924, "c": 6.087, "beta": 123.72}, "sites": [["Ge", "4b", 0, 0.2481, 0], ["Se", "2a", 0.367, 0, 0.6424], ["S", "2a", 0.1325, 0, 0.9321], ["S", "2a", 0.6237, 0, 0.3258], ["S", "2a", 0.8732, 0, 0.0813]], "relaxed_in": "r²SCAN+rVV10", "starting_structure": "a calculated one from the Open Quantum Materials Database"}, "values": {"largest_r_pm_per_V": 0.54, "largest_n3r_pm_per_V": 4.24, "largest_n3r_over_the_permittivity_along_the_field_pm_per_V": 0.93, "of_the_largest_r": {"light_polarised": "at θ = 81° from z and φ = 180° from x", "field": "at θ = 87° from z and φ = 0° from x", "electrons_part_pm_per_V": 0.46, "ions_part_pm_per_V": 0.07, "clamped_permittivity_along_the_field": 4.42, "vibrations_that_give_most": [{"frequency_cm-1": 399, "part_pm_per_V": -0.53, "kinetic_energy": "80% on S and 19% on Ge"}, {"frequency_cm-1": 419, "part_pm_per_V": 0.26, "kinetic_energy": "67% on S and 33% on Ge"}, {"frequency_cm-1": 305, "part_pm_per_V": 0.25, "kinetic_energy": "48% on Ge, 33% on Se and 20% on S"}]}, "of_the_largest_n3r": {"light_polarised": "along b", "field": "at θ = 5° from z and φ = 0° from x", "refractive_index": 2.485, "r_pm_per_V": 0.28, "electrons_part_pm_per_V": 0.27, "ions_part_pm_per_V": 0.0, "vibrations_that_give_most": [{"frequency_cm-1": 399, "part_pm_per_V": -0.54, "kinetic_energy": "80% on S and 19% on Ge"}, {"frequency_cm-1": 305, "part_pm_per_V": 0.45, "kinetic_energy": "48% on Ge, 33% on Se and 20% on S"}]}, "r_pm_per_V": {"r11": -0.51, "r23": -0.28, "r33": 0.27, "r42": -0.23, "r53": -0.12, "r51": 0.11, "r31": 0.09, "r13": -0.08, "r62": -0.07, "r21": -0.02}, "electrons_parts_pm_per_V": {"r11": -0.49, "r23": -0.27, "r33": -0.06, "r42": -0.4, "r53": -0.21, "r51": -0.06}, "ions_parts_pm_per_V": {"r11": -0.03, "r23": -0.01, "r33": 0.33, "r42": 0.16, "r53": 0.09, "r51": 0.17}, "refractive_indices_for_light_polarised": {"at θ = 57° from z and φ = 180° from x": 1.952, "at θ = 33° from z and φ = 0° from x": 2.073, "along b": 2.485}}, "ground_state": {"method": "r²SCAN+rVV10", "program": "dft", "energy_above_hull_meV_per_atom": 42, "magnetic_order": "none"}, "notes_on_the_results": {"notes": ["The electrons' response keeps r²SCAN's own gap, which is about 1.9 eV on its k-mesh, though a mesh can miss the band edges. The cell is clamped, as above its acoustic resonances, so the part that a piezoelectric strain adds is left out.", "The ratio of n³r to the clamped permittivity along the field is largest for about the same light and field as r."]}, "run_times": {"this_property": ["r²SCAN DFPT Raman tensors and χ⁽²⁾ with their ground state (6 atoms, 4×4×4 k-mesh, further k-points of its own for the field's response): 63 s on 16 vCPUs (AMD EPYC).", "r²SCAN+rVV10 finite-difference Γ-point phonons with their ground state (6 atoms, 120 k-points): 56 s on 16 vCPUs (AMD EPYC).", "r²SCAN DFPT permittivity and Born charges with their ground state (6 atoms, 120 k-points, further k-points of its own for the field's response): 11 s on 16 vCPUs (AMD EPYC).", "Together these used 35 vCPU-minutes."]}}